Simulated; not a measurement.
{"formula": "K2GeF6", "space_group": "P-3m1", "property": "phonon spectrum", "method": {"name": "harmonic phonons by finite displacements in r²SCAN", "program": "The DFT code for the forces and phonopy 4.13 for the interpolation, with our own scripts for the force constants and sums", "known_error": "In our tests of r²SCAN on insulators without moments, the highest optical frequency at Γ, without any longitudinal shift, was typically 1.3% from the measured one (91 crystals) and the entropy at 298 K 1.2% (62), with nine in ten within about 6 and 4%, but one soft polar mode was 30% too low."}, "notes": ["The force constants are from frozen waves at 6 distinct wavevectors, on a superlattice that is at least 11 Å across.", "The LO–TO splitting is from Born charges and ε∞ found by perturbation theory with r²SCAN.", "The optical frequencies at Γ are without the shift of the longitudinal modes.", "The sums over the modes are given whether or not the crystal survives to each temperature, and leave out anharmonicity and thermal expansion.", "An instability between the calculated wavevectors could be missed, as could a weak one to a uniform strain.", "The Debye temperature is that of a Debye spectrum with the same mean frequency, and can lie far from the usual one, which rests on the sound waves.", "The dispersion's lines are in the reciprocal axes of the conventional cell, and run from Γ up to the wave that doubles the primitive cell. A point with * is interpolated, which is least sure for the lowest branches, and can make a real mode imaginary. At ζ = 0 the longitudinal modes have their shift for that direction.", "The remaining notes are on the crystal's structure and ground state.", "The gap of a halide in r²SCAN is typically 25 to 35% too narrow, by our tests."], "structure": {"cell": {"a": 5.61, "c": 4.614}, "sites": [["K", "2d", "1/3", "2/3", 0.2991], ["Ge", "1a", 0, 0, 0], ["F", "6i", 0.1539, 0.8461, 0.7805]], "relaxed_in": "r²SCAN", "starting_structure": "a measured one from the Crystallography Open Database"}, "values": {"has_imaginary_modes": false, "highest_frequency_cm-1": 646, "optical_frequencies_at_gamma_cm-1": [86, 86, 86, 96, 103, 135, 135, 139, 139, 225, 225, 238, 308, 326, 326, 331, 343, 343, 466, 466, 583, 592, 592, 611], "highest_longitudinal_frequency_at_gamma_cm-1": 646, "frequencies_at_zone_boundary_cm-1": {"M": [42, 66, 86, 89, 90, 90, 113, 116, 123, 126, 149, 167, 219, 228, 249, 305, 317, 328, 333, 349, 377, 464, 493, 566, 594, 609, 643], "A": [61, 61, 80, 80, 105, 105, 109, 124, 124, 136, 139, 139, 199, 199, 232, 315, 332, 332, 342, 342, 359, 472, 472, 586, 586, 611, 632], "L": [68, 84, 91, 92, 93, 111, 115, 119, 127, 140, 143, 143, 193, 202, 242, 300, 324, 338, 346, 349, 368, 474, 506, 586, 586, 608, 609]}, "dispersion_cm-1": {"(ζ, 0, 0)": {"ζ = 0": [0, 0, 0, 86, 86, 87, 96, 103, 135, 139, 139, 187, 225, 225, 238, 308, 326, 326, 331, 343, 378, 466, 466, 583, 592, 611, 646], "ζ = 1/4*": [29, 42, 73, 88, 91, 93, 98, 102, 126, 131, 147, 180, 222, 227, 243, 307, 321, 329, 330, 346, 378, 465, 478, 576, 593, 610, 644], "ζ = 1/2": [42, 66, 86, 89, 90, 90, 113, 116, 123, 126, 149, 167, 219, 228, 249, 305, 317, 328, 333, 349, 377, 464, 493, 566, 594, 609, 643]}, "(ζ, ζ, 0)": {"ζ = 0": [0, 0, 0, 86, 86, 87, 96, 103, 135, 139, 139, 187, 225, 225, 238, 308, 326, 326, 331, 343, 378, 466, 466, 583, 592, 611, 646], "ζ = 1/3*": [41, 81, 81, 89, 101, 101, 106, 106, 122, 137, 137, 169, 224, 224, 251, 304, 320, 320, 327, 367, 367, 479, 479, 564, 609, 620, 620], "ζ = 1/2": [42, 66, 86, 89, 90, 90, 113, 116, 123, 126, 149, 167, 219, 228, 249, 305, 317, 328, 333, 349, 377, 464, 493, 566, 594, 609, 643]}, "(0, 0, ζ)": {"ζ = 0": [0, 0, 0, 86, 86, 87, 103, 135, 135, 139, 139, 150, 225, 225, 238, 326, 326, 331, 343, 343, 347, 466, 466, 592, 592, 611, 637], "ζ = 1/4": [34, 34, 68, 86, 86, 96, 106, 129, 129, 140, 140, 147, 213, 213, 235, 322, 329, 329, 343, 343, 355, 469, 469, 589, 589, 611, 635], "ζ = 1/2": [61, 61, 80, 80, 105, 105, 109, 124, 124, 136, 139, 139, 199, 199, 232, 315, 332, 332, 342, 342, 359, 472, 472, 586, 586, 611, 632]}}, "density_of_states": {"bin_width_cm-1": 40, "percent_of_modes": [1, 6, 22, 14, 2, 7, 3, 4, 15, 4, 0, 4, 3, 0, 7, 8, 0]}, "mean_frequency_cm-1": 271, "mean_frequency_by_element_cm-1": {"K": 121, "Ge": 311, "F": 315}, "debye_temperature_of_the_mean_frequency_K": 520, "widest_gap_cm-1": 86, "branch_groups": [{"branches": 15, "range_cm-1": [0, 251], "kinetic_energy_percent": {"F": 52, "K": 40}}, {"branches": 6, "range_cm-1": [300, 378], "kinetic_energy_percent": {"F": 85, "Ge": 15}}, {"branches": 2, "range_cm-1": [464, 506], "kinetic_energy_percent": {"F": 100}}, {"branches": 4, "range_cm-1": [564, 646], "kinetic_energy_percent": {"F": 78, "Ge": 22}}], "zero_point_energy_meV_per_atom": 50.4, "vibrational_free_energy_meV_per_atom": {"50 K": 50, "100 K": 47, "200 K": 32, "298 K": 9, "600 K": -102, "1000 K": -307}, "vibrational_entropy_J_per_K_mol_atoms": {"50 K": 2.9, "100 K": 8.8, "200 K": 19.1, "298 K": 26.9, "600 K": 42.7, "1000 K": 55.0}, "isochoric_heat_capacity_J_per_K_mol_atoms": {"50 K": 5.8, "100 K": 11.6, "200 K": 17.9, "298 K": 20.9, "600 K": 23.8, "1000 K": 24.5}, "isochoric_specific_heat_at_298_K_J_per_g_K": 0.711, "mean_on_site_force_constant_N_per_m": {"K": 37, "Ge": 614, "F": 147}, "rms_displacement_along_one_axis_at_298_K_Å": {"K": 0.137, "Ge": 0.103, "F": 0.138}, "rms_displacement_along_one_axis_at_0_K_Å": {"K": 0.063, "Ge": 0.041, "F": 0.068}, "rms_displacement_by_axis_at_298_K_Å": {"K": {"c": 0.153, "perpendicular to c": 0.128}, "Ge": {"c": 0.116, "perpendicular to c": 0.096}, "F": {"c": 0.149, "perpendicular to c": 0.133}}}, "measured": ["The measured highest Raman-active phonon that isn't an LO mode is 630 cm⁻¹, by Raman scattering, on a powder (Butucelba, thesis, 1971).", "A measured frequency includes anharmonicity, which a harmonic one leaves out, and a mode that the measurement doesn't see can lie higher."], "ground_state": {"method": "r²SCAN", "program": "dft", "energy_above_hull_meV_per_atom": 0, "magnetic_order": "none"}, "notes_on_the_results": {"notes": ["The zone's boundary is listed only where a wave doubles the cell. The softest mode there has 59% of its kinetic energy on F and 37% on Ge, and moves the atoms mostly along c."]}, "run_times": {"this_property": ["r²SCAN single point, 31 runs: from 7 s (9 atoms, 128 k-points) to 31 s (18 atoms, 64 k-points) on 4 vCPUs (AMD EPYC), summing to 12 min.", "r²SCAN single point, 12 runs (36 atoms, 32 k-points): 14 to 21 s each on 16 vCPUs (AMD EPYC), summing to 3.3 min.", "r²SCAN DFPT permittivity and Born charges with their ground state (9 atoms, 80 k-points, further k-points of its own for the field's response): 13 s on 4 vCPUs (AMD EPYC).", "phonopy, phonon spectrum and thermal properties from given force constants (9 atoms): 3 s on 4 vCPUs (AMD EPYC).", "phonopy, phonon density of states from given force constants (9 atoms): 2 s on 4 vCPUs (AMD EPYC).", "phonopy, phonon dispersion from given force constants (9 atoms): 1 s on 4 vCPUs (AMD EPYC).", "Together these used 1.7 vCPU-hours."]}}